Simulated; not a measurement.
{"series": "Substitutes for C, and its vacancy, at the 90° Shockley partial (double period) in diamond", "what_changes": "the defect", "about": "These values are gathered from the members' own records, and the series may have further members that aren't given here. A pair of members is compared in the methods that have both. The methods disagree on it if two put it in opposite orders, each by more than any stated margin, and it's otherwise too close to tell if one is within that margin. Signs are counted likewise. A percentage is null where the mean size is within the margin. Agreement between methods doesn't show that they're right.", "quantities": [{"quantity": "the binding energy at the best place found, with the Fermi level at mid-gap unless a note says otherwise, in eV (positive for attraction)", "methods_and_checks": ["Plane-wave PAW DFT, on periodic arrays of dislocations 1 to 4 nm apart. r²SCAN relaxed the structures, and the other methods are single points. This kind of calculation missed its small check against measurements. In Si, r²SCAN binds neutral O 44% and neutral B 90% more strongly than measured, and neutral Au 53% more weakly, though measurements average over sites. A weaker check of sites, mostly against images of nitride alloys, passed with 9 of 10: in eight cases in GaN, AlN and diamond (four from one experiment) r²SCAN puts the solute on the observed side of the core, as its size alone would, and in GaN it picks the dislocation that gathers more Al, but not the one that gathers more Mg. Binding energies in other hosts, and the charge levels, are unchecked."], "members": [{"member": "vacancy", "note": "Its charge is 0 at the core and −1 in the perfect crystal.", "r²SCAN": 2.75, "HSE06": 2.86, "dielectric-dependent r²SCAN hybrid": 2.6}, {"member": "B", "note": "Its charge is −1 at the core and −1 in the perfect crystal.", "r²SCAN": 0.89, "HSE06": 0.92, "dielectric-dependent r²SCAN hybrid": 0.93}, {"member": "N", "note": "Its charge is 0 at the core and +1 in the perfect crystal.", "r²SCAN": 1.62, "HSE06": 1.44, "dielectric-dependent r²SCAN hybrid": 1.67}, {"member": "O", "r²SCAN": 3.19, "HSE06": 3.23, "dielectric-dependent r²SCAN hybrid": 3.13}, {"member": "Al", "note": "Its charge is −1 at the core and −1 in the perfect crystal.", "r²SCAN": 3.46, "HSE06": 3.51, "dielectric-dependent r²SCAN hybrid": 3.55}, {"member": "Si", "r²SCAN": 2.62, "HSE06": 2.66, "dielectric-dependent r²SCAN hybrid": 2.67}, {"member": "S", "note": "Its charge is 0 at the core and +1 in the perfect crystal.", "r²SCAN": 4.23, "HSE06": 4.23, "dielectric-dependent r²SCAN hybrid": 4.23}, {"member": "Ti", "note": "Its charge is −1 at the core and 0 in the perfect crystal. Its record lists doubts.", "r²SCAN": 4.62, "HSE06": 4.45, "dielectric-dependent r²SCAN hybrid": 4.71}, {"member": "Co", "note": "Its charge is −1 at the core and 0 in the perfect crystal. Its record lists doubts.", "r²SCAN": 3.5, "HSE06": 3.3, "dielectric-dependent r²SCAN hybrid": 3.49}, {"member": "Ni", "note": "Its charge is 0 at the core and −1 in the perfect crystal.", "r²SCAN": 3.79, "HSE06": 3.75, "dielectric-dependent r²SCAN hybrid": 3.64}, {"member": "Ge", "r²SCAN": 3.18, "HSE06": 3.23, "dielectric-dependent r²SCAN hybrid": 3.25}, {"member": "As", "note": "Its charge is +1 at the core and +1 in the perfect crystal.", "r²SCAN": 2.87, "HSE06": 2.88, "dielectric-dependent r²SCAN hybrid": 2.9}, {"member": "Sn", "note": "Its record lists doubts.", "r²SCAN": 5.01, "HSE06": 4.86, "dielectric-dependent r²SCAN hybrid": 5.0}, {"member": "W", "r²SCAN": 5.81, "HSE06": 5.7, "dielectric-dependent r²SCAN hybrid": 5.69}], "agreement": {"margin": 0.03, "all methods": {"on_each_member's_sign": {"agree": 14, "disagree": 0}, "on_each_pair's_order": {"agree": 87, "disagree": 2, "too_close_to_tell": 2}}, "HSE06 against r²SCAN": {"on_each_member's_sign": {"agree": 14, "disagree": 0}, "on_each_pair's_order": {"agree": 88, "disagree": 1, "too_close_to_tell": 2}, "mean_difference": -0.0371, "mean_absolute_difference_as_percent_of_the_mean_size": 2.5, "mean_absolute_difference_in_changes_between_members_as_percent_of_their_mean_size": 8.0}, "dielectric-dependent r²SCAN hybrid against r²SCAN": {"on_each_member's_sign": {"agree": 14, "disagree": 0}, "on_each_pair's_order": {"agree": 88, "disagree": 2, "too_close_to_tell": 1}, "mean_difference": -0.00571, "mean_absolute_difference_as_percent_of_the_mean_size": 1.9, "mean_absolute_difference_in_changes_between_members_as_percent_of_their_mean_size": 6.4}}}]}